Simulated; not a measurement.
{"material": "amorphous SiO₂/largely crystalline HfO₂ with an oxide layer of 50% Rb and 50% Ta", "family": "dipole layers between amorphous silica and largely crystalline hafnia", "design": {"dopant": "Rb", "codopant": "Ta", "share": 50}, "added_cations_1e14_per_cm2": {"Rb": 3.63, "Ta": 3.63}, "method": "Learned potentials made this structure. NEP89 quenched the two films, and PET-MAD relaxed them, and then, with every mass set to 25 u, melted the middle of the stack at 5000 K, held it at 3200 K for 4.5 ps, cooled it to 1400 K in 9 ps and then to 100 K, and relaxed it. r²SCAN at 500 eV (PAW, Γ point, dipole correction) then relaxed it for up to 12 steps, towards 0.12 eV/Å. Atoms tagged 0 stayed where the potentials put them, and those tagged 2 moved as one body. The undoped stacks' and crystalline oxides' values were calculated beforehand in the DFT code, with the same PAW files. A threshold shift is the vacuum step of a blank, which is the same stack with a layer of HfO₂, less this stack's.", "check_against_measurements": "This method missed its check: for six elements, differences between mean shifts were 0.32 V off, where 0.25 was allowed and predicting no change gives 0.44. That supports a large change's direction, and not its size. The other quantities are unchecked. No measured shift was compared for Rb.", "limits": "There is no silicon channel, gate metal or fixed charge, and the layer was put at the interface by hand. The potentials have no explicit long-range electrostatics. PET-MAD's energies favour large dipoles more than r²SCAN's do, so it probably exaggerates differences between layers. The slab's free faces can set its gap. The melt's height is fixed by an assumed volume for each oxide, which the added thickness mostly repeats.", "note": "This is one small glass. Its step scatters from glass to glass by 0.6 to 1.2 V, depending on the layer, so only the mean of many is a prediction. A state's shares are as the DFT code divides it among the atoms, and another division would give other shares.", "zero_of_the_shifts": "The blank only adds HfO₂ to HfO₂, which should shift nothing, yet its vacuum step lies 0.26 ± 0.05 V from that of the stack with no layer, for an unknown cause. So the zero of these shifts is unsure by about that much, and those from the blank were mostly more negative than the measured ones.", "threshold_shift_of_all_cells_V": {"mean": -1.18, "standard_error": 0.084, "cells": 128, "mean_from_the_stack_with_no_layer": -0.916}, "r2SCAN": {"vacuum_step_hafnia_less_silica_eV": -1.72, "slab_gap_eV": 3.677, "highest_filled_state_shares": {"O": 0.95, "Si": 0.05, "Hf": 0.0, "Rb": 0.0, "Ta": 0.0}, "lowest_empty_state_shares": {"O": 0.37, "Si": 0.0, "Hf": 0.1, "Rb": 0.0, "Ta": 0.52}, "threshold_shift_V": 0.722, "largest_force_left_eV_per_angstrom": 0.116, "dopants": {"Rb": {"effective_coordination_number": 6.26, "oxygen_bond_angstrom": 2.959, "share_of_its_oxygens_on_Si": 0.36, "share_of_its_oxygens_on_Hf": 0.48}, "Ta": {"effective_coordination_number": 4.66, "oxygen_bond_angstrom": 1.928, "share_of_its_oxygens_on_Si": 0.18, "share_of_its_oxygens_on_Hf": 0.59}}, "Si_O_Si_bridges": 47, "oxygens_on_one_Si": 3, "O_O_bonds": 0}, "structure_from_the_learned_potentials": {"cell_angstrom": [10.5, 10.5, 30.0], "elements": "O O Si Si Si Si O Si O O O Si O O O O O O O O Si Si Si Si O O O O O O O Si O O O O O O Si O Si O O O Si Si Si Si O O Si Si Si O O O Si O O O O O O Si Si Si O O O O O O Hf O O O Hf O Hf O O Hf Hf O Hf O O O O Hf O Hf Hf O O O O O O O O O O O O O O O O Hf O O Hf Hf O Hf O O O O Hf Hf Hf O Hf Hf Hf Hf O O O O O O Hf O O O O Hf Hf O O Hf O O O Rb Rb Rb O O Ta Ta O O O Rb Ta O O O O Ta", "tags": "01000011111001110101001001000010001001101101101111101111101100010011000011211122222122212221112211222121211111121222211212121221121122211211212111111111111111111111", "positions_angstrom": [[1.488, 1.186, 7.135], [3.585, 1.509, 9.94], [5.208, 3.607, 6.479], [2.001, 6.512, 8.7], [0.108, 1.765, 7.829], [2.524, 10.424, 6.909], [9.965, 3.51, 11.487], [7.21, 0.473, 12.153], [6.17, 4.652, 12.508], [3.308, 0.524, 12.435], [4.559, 2.752, 12.003], [10.142, 4.735, 8.129], [2.964, 9.984, 8.428], [0.573, 8.717, 12.112], [5.851, 10.449, 12.879], [7.085, 10.418, 10.652], [0.076, 7.246, 5.335], [1.694, 6.643, 12.895], [6.92, 10.474, 6.347], [4.141, 8.572, 13.223], [5.449, 0.636, 6.681], [6.545, 5.991, 6.62], [4.969, 7.305, 13.919], [3.738, 6.014, 6.344], [5.057, 3.62, 8.095], [6.372, 3.504, 10.106], [7.717, 6.801, 5.864], [5.443, 2.107, 6.002], [2.614, 6.814, 5.511], [1.752, 9.341, 5.977], [2.035, 7.188, 10.203], [5.653, 4.68, 9.158], [9.348, 0.839, 7.32], [1.266, 7.563, 7.703], [6.995, 7.676, 10.567], [9.539, 5.99, 7.308], [3.376, 6.123, 7.929], [4.492, 9.668, 10.609], [9.382, 4.94, 10.848], [9.103, 8.836, 6.45], [4.46, 9.857, 12.263], [0.281, 1.92, 9.431], [10.342, 3.314, 7.349], [8.653, 10.41, 12.716], [6.093, 3.284, 11.697], [9.23, 7.217, 6.264], [3.318, 1.868, 11.49], [9.932, 9.867, 11.793], [5.281, 5.72, 10.399], [9.109, 4.526, 9.326], [0.426, 2.25, 11.014], [4.172, 0.146, 9.306], [6.498, 6.183, 11.504], [7.132, 2.105, 12.224], [8.049, 5.556, 11.443], [10.418, 6.143, 11.148], [1.052, 7.232, 11.541], [7.96, 9.428, 8.544], [1.916, 2.672, 11.517], [0.191, 0.798, 11.682], [6.523, 4.466, 6.053], [3.907, 4.44, 5.916], [3.986, 0.092, 6.161], [7.723, 9.018, 10.079], [1.427, 7.761, 6.087], [8.323, 10.082, 7.118], [6.16, 7.058, 12.873], [3.976, 6.047, 14.178], [5.176, 6.732, 6.153], [1.083, 5.178, 8.74], [6.45, 5.825, 8.271], [5.37, 0.556, 8.3], [7.502, 1.615, 20.543], [0.415, 6.809, 15.575], [7.532, 4.267, 22.843], [7.271, 3.311, 18.374], [5.821, 9.639, 19.024], [7.584, 5.572, 19.175], [7.532, 8.048, 24.222], [0.537, 6.801, 22.64], [4.032, 4.272, 22.852], [5.783, 5.383, 23.126], [4.03, 8.051, 24.227], [9.383, 5.648, 20.994], [5.782, 0.139, 23.134], [0.532, 4.272, 22.852], [9.282, 1.502, 24.614], [5.614, 5.205, 17.236], [2.281, 1.507, 24.622], [4.032, 2.803, 24.246], [5.782, 1.504, 24.612], [0.585, 7.182, 20.508], [7.493, 7.077, 20.543], [2.263, 0.891, 20.904], [2.282, 9.199, 24.658], [2.282, 3.951, 24.665], [5.904, 2.874, 20.651], [9.275, 8.19, 20.737], [9.278, 3.947, 24.664], [0.535, 9.526, 22.842], [4.024, 1.554, 22.659], [7.617, 9.065, 14.643], [2.281, 6.756, 24.605], [5.808, 0.352, 20.996], [7.531, 1.549, 22.657], [9.122, 2.824, 20.542], [2.772, 5.299, 17.151], [5.792, 5.652, 21.018], [1.712, 4.431, 14.69], [5.69, 4.428, 19.404], [0.046, 0.525, 18.79], [4.02, 6.802, 22.641], [9.212, 9.522, 19.124], [0.534, 8.049, 24.226], [5.784, 9.195, 24.654], [2.282, 0.145, 23.139], [7.532, 9.522, 22.835], [2.294, 8.233, 20.562], [9.413, 4.726, 17.335], [4.03, 9.526, 22.842], [9.943, 6.914, 17.204], [0.532, 2.802, 24.246], [4.137, 1.59, 20.463], [9.283, 6.752, 24.594], [0.395, 1.549, 20.422], [9.282, 5.383, 23.126], [2.282, 5.389, 23.13], [3.968, 7.227, 20.6], [7.551, 0.376, 18.987], [5.785, 3.949, 24.664], [2.912, 7.544, 16.036], [4.32, 0.46, 18.895], [5.78, 6.755, 24.592], [0.534, 1.554, 22.659], [7.532, 2.8, 24.242], [3.788, 3.303, 19.354], [9.246, 0.321, 21.01], [9.281, 9.192, 24.652], [2.242, 5.621, 20.902], [9.427, 4.417, 19.398], [9.284, 0.139, 23.135], [5.701, 8.232, 20.658], [7.53, 6.795, 22.638], [2.305, 4.671, 19.037], [6.204, 9.745, 17.011], [0.481, 5.816, 18.907], [4.102, 5.85, 19.115], [9.271, 4.96, 13.976], [8.466, 1.081, 15.866], [2.228, 9.893, 17.494], [0.242, 8.189, 18.669], [4.408, 8.121, 18.331], [7.248, 8.422, 16.202], [7.477, 4.63, 16.933], [0.84, 3.293, 19.41], [7.382, 3.636, 15.466], [8.0, 6.52, 16.387], [4.456, 3.379, 14.784], [2.057, 6.158, 14.681], [9.288, 9.098, 10.545], [5.499, 7.448, 15.532], [7.485, 8.263, 18.9], [9.052, 8.842, 16.994], [4.17, 6.691, 17.104]]}, "structure_after_r2SCAN": {"cell_angstrom": [10.5, 10.5, 30.0], "elements": "O O Si Si Si Si O Si O O O Si O O O O O O O O Si Si Si Si O O O O O O O Si O O O O O O Si O Si O O O Si Si Si Si O O Si Si Si O O O Si O O O O O O Si Si Si O O O O O O Hf O O O Hf O Hf O O Hf Hf O Hf O O O O Hf O Hf Hf O O O O O O O O O O O O O O O O Hf O O Hf Hf O Hf O O O O Hf Hf Hf O Hf Hf Hf Hf O O O O O O Hf O O O O Hf Hf O O Hf O O O Rb Rb Rb O O Ta Ta O O O Rb Ta O O O O Ta", "tags": "01000011111001110101001001000010001001101101101111101111101100010011000011211122222122212221112211222121211111121222211212121221121122211211212111111111111111111111", "positions_angstrom": [[1.488, 1.186, 7.135], [3.594, 1.52, 9.931], [5.208, 3.607, 6.479], [2.001, 6.512, 8.7], [0.108, 1.765, 7.829], [2.524, 10.424, 6.909], [9.929, 3.459, 11.501], [7.211, 0.484, 12.116], [6.193, 4.666, 12.493], [3.306, 0.569, 12.424], [4.552, 2.797, 11.982], [10.142, 4.735, 8.129], [2.964, 9.984, 8.428], [0.563, 8.675, 12.119], [5.844, 10.473, 12.837], [7.084, 10.416, 10.626], [0.076, 7.246, 5.335], [1.818, 6.668, 12.925], [6.92, 10.474, 6.347], [4.094, 8.612, 13.171], [5.449, 0.636, 6.681], [6.545, 5.991, 6.62], [4.951, 7.402, 13.882], [3.738, 6.014, 6.344], [5.057, 3.62, 8.095], [6.394, 3.514, 10.098], [7.717, 6.801, 5.864], [5.443, 2.107, 6.002], [2.614, 6.814, 5.511], [1.752, 9.341, 5.977], [2.032, 7.171, 10.211], [5.653, 4.68, 9.158], [9.348, 0.839, 7.32], [1.266, 7.563, 7.703], [6.959, 7.677, 10.551], [9.539, 5.99, 7.308], [3.376, 6.123, 7.929], [4.484, 9.673, 10.599], [9.392, 4.917, 10.873], [9.103, 8.836, 6.45], [4.444, 9.898, 12.234], [0.273, 1.918, 9.428], [10.342, 3.314, 7.349], [8.69, 10.482, 12.646], [6.096, 3.299, 11.683], [9.23, 7.217, 6.264], [3.316, 1.904, 11.47], [9.956, 9.845, 11.759], [5.259, 5.711, 10.393], [9.13, 4.534, 9.343], [0.425, 2.233, 11.008], [4.172, 0.146, 9.306], [6.49, 6.185, 11.482], [7.122, 2.113, 12.219], [8.06, 5.596, 11.414], [10.475, 6.06, 11.252], [1.098, 7.191, 11.581], [7.96, 9.428, 8.544], [1.907, 2.695, 11.5], [0.268, 0.746, 11.635], [6.523, 4.466, 6.053], [3.907, 4.44, 5.916], [3.986, 0.092, 6.161], [7.711, 9.005, 10.068], [1.427, 7.761, 6.087], [8.323, 10.082, 7.118], [6.114, 7.062, 12.846], [4.021, 6.149, 14.384], [5.176, 6.732, 6.153], [1.083, 5.178, 8.74], [6.45, 5.825, 8.271], [5.37, 0.556, 8.3], [7.466, 2.066, 20.252], [0.393, 6.966, 15.444], [7.499, 4.704, 22.587], [7.301, 3.65, 18.336], [5.808, 10.068, 18.75], [7.56, 5.961, 18.968], [7.5, 8.485, 23.966], [0.505, 7.239, 22.384], [4.0, 4.71, 22.596], [5.75, 5.821, 22.87], [3.998, 8.488, 23.971], [9.37, 6.074, 20.759], [5.75, 0.577, 22.878], [0.5, 4.709, 22.596], [9.249, 1.939, 24.358], [5.584, 5.448, 17.085], [2.249, 1.944, 24.366], [3.999, 3.24, 23.99], [5.75, 1.941, 24.356], [0.576, 7.594, 20.264], [7.469, 7.504, 20.282], [2.237, 1.267, 20.669], [2.25, 9.636, 24.402], [2.25, 4.389, 24.409], [5.833, 3.283, 20.471], [9.24, 8.605, 20.482], [9.246, 4.385, 24.408], [0.502, 9.963, 22.586], [3.992, 1.991, 22.403], [7.606, 9.191, 14.428], [2.248, 7.194, 24.349], [5.788, 0.773, 20.724], [7.498, 1.987, 22.401], [9.125, 3.221, 20.396], [2.726, 5.588, 16.858], [5.714, 6.1, 20.76], [1.604, 4.46, 14.677], [5.622, 4.814, 19.216], [0.041, 0.923, 18.536], [3.988, 7.239, 22.385], [9.204, 9.934, 18.875], [0.502, 8.486, 23.971], [5.752, 9.632, 24.398], [2.25, 0.582, 22.884], [7.5, 9.959, 22.58], [2.289, 8.636, 20.311], [9.393, 5.037, 17.172], [3.998, 9.964, 22.586], [9.903, 7.241, 17.038], [0.5, 3.24, 23.99], [4.101, 1.977, 20.214], [9.251, 7.189, 24.338], [0.369, 1.932, 20.185], [9.25, 5.82, 22.87], [2.249, 5.826, 22.875], [3.97, 7.645, 20.333], [7.539, 0.77, 18.733], [5.753, 4.386, 24.408], [2.836, 7.881, 15.937], [4.308, 0.887, 18.612], [5.748, 7.192, 24.336], [0.501, 1.991, 22.403], [7.5, 3.238, 23.986], [3.736, 3.7, 19.142], [9.212, 0.728, 20.745], [9.248, 9.63, 24.396], [2.204, 6.028, 20.65], [9.403, 4.784, 19.23], [9.251, 0.576, 22.879], [5.699, 8.667, 20.406], [7.498, 7.233, 22.382], [2.25, 5.052, 18.794], [6.214, 10.154, 16.732], [0.451, 6.203, 18.673], [4.014, 6.241, 18.845], [9.294, 5.136, 13.931], [8.626, 1.334, 15.375], [2.217, 10.266, 17.205], [0.23, 8.58, 18.44], [4.461, 8.488, 18.092], [7.255, 8.747, 16.056], [7.457, 4.922, 16.81], [0.811, 3.681, 19.21], [7.376, 3.848, 15.399], [7.954, 6.821, 16.262], [4.528, 3.431, 14.786], [2.045, 6.167, 14.758], [9.272, 9.048, 10.554], [5.498, 7.749, 15.442], [7.47, 8.646, 18.6], [9.078, 9.194, 16.737], [4.162, 7.042, 16.878]]}, "run_times": ["melt and quench of 2 cells with the learned potential PET-MAD, 64 runs (164 atoms): 2,657 to 6,683 s each on 4 vCPUs (AMD EPYC, Intel Xeon).", "r²SCAN relaxation, 128 runs (164 atoms): 102 to 1,099 s each on 16 vCPUs (AMD EPYC, Intel Xeon).", "HSE06 single point, 4 runs (164 atoms): 450 to 1,037 s each on 16 vCPUs (AMD EPYC, Intel Xeon)."]}